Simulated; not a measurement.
{"formula": "FeGa2SeS3", "space_group": "P1", "property": "orbital make-up of the electronic states", "method": {"name": "r²SCAN, with Löwdin's projections of the states", "program": "our DFT code", "known_error": "In our tests on 61 crystals, our DFT code and VASP agreed within 0.05 eV on a centre and 1 point on a share nine times in ten, but another choice of orbitals often changes a share by 10 to 60% of itself, and typically moves a centre by 0.1 eV, or by 0.3 for an early metal's d and 0.7 for a metal's p."}, "notes": ["Our DFT code projects the states on free atoms' orbitals, made orthogonal by Löwdin's method, and our own script averages over energy, so counts and shares are approximate.", "A shell's centre is the mean energy of the middle 80% of its filled states, over all its element's atoms, and its marks are the means around their 10% and 90% points. Its count includes its share of the bonds, so a formally empty shell has one too.", "The shares of the highest filled and the lowest empty state are means over any states that are degenerate with them. Those within 0.3 eV can differ, since a flatter band nearby can outweigh that state.", "The rest of the states lies in shells that aren't named, such as most elements' outer s, or in no orbital, as between the atoms. Most metals' empty p shells aren't projected on, so their neighbours' counts and shares take in part of that weight.", "These states are calculated without spin–orbit coupling, which would split Se 4p.", "The remaining notes are on the crystal's structure and ground state.", "r²SCAN can choose the wrong magnetic order, or give one to a crystal that really has none."], "caution": "The crystal's structure or ground state is in some doubt; see the notes after the results.", "values": {"filled_shells": {"Fe 3d": {"electrons_per_atom": 6.4, "centre_eV": -3.14, "lower_mark_eV": -4.9, "upper_mark_eV": -0.5}, "Ga 4s": {"electrons_per_atom": 1.0, "centre_eV": -8.38, "lower_mark_eV": -14.3, "upper_mark_eV": -4.9}, "Ga 4p": {"electrons_per_atom": 1.7, "centre_eV": null, "lower_mark_eV": null, "upper_mark_eV": -2.6}, "Se 4p": {"electrons_per_atom": 4.6, "centre_eV": -3.13, "lower_mark_eV": -6.0, "upper_mark_eV": -1.3}, "S 3p": {"electrons_per_atom": 4.7, "centre_eV": -3.59, "lower_mark_eV": -6.4, "upper_mark_eV": -1.6}}, "shares_within_0.3_eV_of_the_valence_band_top_percent": {"Fe 3d": 83, "S 3p": 6, "Se 4p": 3, "Ga 4p": 3, "Ga 4s": 2, "the rest": 3}, "shares_within_0.3_eV_of_the_conduction_band_bottom_percent": {"Fe 3d": 83, "S 3p": 5, "Ga 4s": 3, "Ga 4p": 3, "Se 4p": 1, "the rest": 5}, "shares_of_the_highest_filled_state_percent": {"Fe 3d": 81, "S 3p": 8, "Se 4p": 4, "Ga 4p": 4, "Ga 4s": 1, "the rest": 2}, "shares_of_the_lowest_empty_state_percent": {"Fe 3d": 80, "Ga 4s": 7, "S 3p": 4, "Ga 4p": 2, "Se 4p": 1, "the rest": 6}}, "structure": {"cell": {"a": 5.407, "b": 5.491, "c": 6.4, "alpha": 114.37, "beta": 114.25, "gamma": 90.8}, "sites": [["Fe", "1a", 0, 0, 0], ["Ga", "1a", 0.2315, 0.745, 0.4884], ["Ga", "1a", 0.485, 0.5052, 0.9918], ["Se", "1a", 0.6152, 0.1326, 0.7213], ["S", "1a", 0.112, 0.62, 0.7393], ["S", "1a", 0.3656, 0.3847, 0.2469], ["S", "1a", 0.8616, 0.8703, 0.2457]], "relaxed_in": "r²SCAN", "starting_structure": "a calculated one from the Open Quantum Materials Database"}, "ground_state": {"method": "r²SCAN", "program": "our DFT code", "energy_above_hull_meV_per_atom": 15, "magnetic_order": "antiferromagnetic"}, "notes_on_the_results": {"notes": ["Part of Ga 4p lies far down, among the s bands, which pull its lower mark down to −13.7 eV, and can pull its centre too, which comes out at −6.89 eV, so neither is given as a value.", "Energies are from the valence-band top, and states are counted down to −12 eV, or −17 for Ga 4s, Ga 4p, Se 4p and S 3p. A shell may have gaps between its marks, so its centre is a mean and needn't be a level. Weight in a distant band can pull a mark far out, and the centre too.", "The remaining notes are on the crystal's structure and ground state.", "Without a U, the gap in r²SCAN of a compound with moments on an open d shell can be several times too narrow."]}, "run_times": {"this_property": ["Our DFT code, r²SCAN single point with density of states (14 atoms, 90 k-points, 720-point k-mesh for the density of states, spin-polarised): 4.4 min on 16 vCPUs (Intel Xeon)."]}}